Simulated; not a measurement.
{"formula": "Dy4FeGa12", "space_group": "Im-3m", "property": "phonon-limited electrical resistivity", "method": {"name": "An attempt at harmonic phonons and their coupling to each spin's electrons by linear response in PBEsol, without spin–orbit coupling, and then at the Boltzmann equation with the spins held as they came out, whose result our own script scales to the converged plasma energies", "program": "our DFT code"}, "notes": ["Magnons and disorder of the spins are left out. They add to the resistivity and mix the two spins' currents, the more so the nearer the ordering temperature is, which isn't calculated here. The 4f electrons of Dy are held in the core, so their moments neither scatter the carriers here nor count in telling which spin is the majority.", "These numbers are for spins that are held in order, which can itself make directions differ. If the real crystal orders only below 300 K, or not at all, then at 300 K its current isn't polarised, and any disordered moments may scatter more than the phonons do.", "It's in PBEsol since we don't run r²SCAN's linear response on magnets.", "The remaining notes are on the crystal's structure and ground state.", "Dy is calculated as trivalent, with its 4f electrons held in the core, so their moment and levels are left out. Its PAW file is pslibrary's, regenerated with an added f projector that was set by agreement with VASP.", "r²SCAN puts the magnetic metals Cr, Fe and Co too low in energy beside many of their compounds, so one that has been made can seem unstable, most of all where that element is among its competing phases.", "r²SCAN can give a metal moments that are too large, or that the real one lacks, and can choose the wrong order."], "caution": "Some of these results are doubtful; see the notes after them.", "values": {"resistivity_300K_microohm_cm": null}, "structure": {"cell": {"a": 8.526}, "sites": [["Dy", "8c", 0.25, 0.25, 0.25], ["Fe", "2a", 0, 0, 0], ["Ga", "12d", 0.25, 0, 0.5], ["Ga", "12e", 0.2895, 0, 0]], "relaxed_in": "r²SCAN", "starting_structure": "a measured one from the Crystallography Open Database"}, "measured": ["The measured Néel temperature of its Dy atoms is 18.5 K, from the magnetic susceptibility's maximum, on a flux-grown sample (Drake et al., Inorganic Chemistry, 2010). The calculation holds the 4f electrons of Dy in the core, and so leaves out their moments."], "ground_state": {"method": "r²SCAN", "program": "our DFT code", "energy_above_hull_meV_per_atom": 5, "magnetic_order_without_4f_moments": "ferromagnetic"}, "notes_on_the_results": {"notes": ["No value is given. PBEsol loses or turns 48% of its moments, so the response would be of another state than the ground state's. Either state may be the real one.", "The run's numbers follow all the same. They may be far off.", "Our DFT code relaxed the crystal again in PBEsol, starting from the ground state's magnetic order, where its volume is 2.9% smaller. The moments within its atoms' spheres are 50% below the ground state's, and its net moment is 1.09 μB per formula unit, against the ground state's 1.89. Linear response gave its harmonic phonons and their coupling to each spin's electrons, on a mesh that stands for a supercell 15 Å wide.", "With the spins held as they came out, the Boltzmann equation gives a perfect crystal 33.1 μΩ cm from phonons at 300 K. The mean free path, weighted by the current, is 9.01 nm.", "Carriers, in PBEsol: those of the majority spin have a plasma energy of 2.71 eV and 0.12 states per eV per atom, with λ = 0.30 and λ_tr = 0.31. Those of the minority have a plasma energy of 2.61 eV and 0.33 states per eV per atom, with λ = 0.54 and λ_tr = 0.58. λ_tr counts each collision by how much it turns the current.", "By Ziman's formula, each spin's conductivity goes as its plasma energy squared over λ_tr. If only phonons scatter, and no collision flips a spin, the current's spin polarisation is then +34%.", "By Drude's formula, the resistivity is scaled from the plasma energies on the Fermi surface's mesh to the converged ones. On half as many points along each axis of that mesh, it differs by 9%. For a spin that carries much of the current, the density of states on the mesh for the Fermi surface is 12% above the converged one, so λ is probably about as much too high. The phonons' own mesh wasn't refined."], "on_the_method": {"known_error": "It leaves out magnons and disorder of the spins, and in our tests it gave 0.24 to 0.79 times the measured resistivities of seven magnets that are ordered at 300 K, and Fe's current a polarisation of 21%, against 77% measured in a film (arXiv:2412.20531), but no crystal in those tests has 4f moments. Those runs had passed the checks that this one failed."}}, "run_times": {"this_property": ["Our DFT code, PBEsol single point, 2 runs (17 atoms, spin-polarised): 11 s (3×3×3 k-mesh) and 49 s (7×7×7 k-mesh) on 4 vCPUs.", "Our DFT code, PBEsol relaxation (17 atoms, 5×5×5 k-mesh, spin-polarised, 5 steps): 67 s on 16 vCPUs (AMD EPYC).", "Our DFT code, PBEsol DFPT electron–phonon coupling with its ground state and Boltzmann resistivity (17 atoms, 4×4×4 k-mesh, 2×2×2 q-mesh, 12×12×12 fine k- and q-mesh, spin-polarised): 40 min on 60 vCPUs (Intel Xeon).", "Together these used 40 vCPU-hours."]}}